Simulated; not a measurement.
{"formula": "Ca3PtSn3Bi2", "space_group": "P-62m", "property": "relaxed structure and formation energy", "method": {"name": "r²SCAN+rVV10", "program": "our DFT code"}, "notes": ["A learned potential took the relaxation's first steps, and DFT finished it. No distortion of lower symmetry was looked for, except any that an order of spins or orbitals brings, so the crystal may be unstable against one.", "The values with spin–orbit coupling rest on a further run, with no atom moved. All the others leave it out. In our tests on six compounds, our DFT code and VASP differed by 0.01 eV per atom on average in the coupling's effect on the formation energy.", "The hull is built from a list of measured and predicted phases of these elements, in the same method. Most of those were relaxed by a learned potential and then loosely by DFT, which in a few left the potential's cell as it was.", "In our tests the cohesive energies of 22 transition metals missed by 0.4 eV per atom on average, and a compound carries its elements' errors in proportion.", "Without spin–orbit coupling, which lowers free atoms of Tl, Pb, Bi and Po, the cohesive energy is too high.", "The states at the Fermi level are averaged over about 0.1 eV.", "Our list of phases has no other structure of this formula, so none was compared."], "values": {"formation_energy_eV_per_atom": -0.705, "energy_above_hull_meV_per_atom": 71, "cohesive_energy_eV_per_atom": 3.84, "band_gap_eV": 0.0, "states_at_fermi_level_per_eV_per_atom": 0.4, "unenhanced_sommerfeld_coefficient_mJ_per_K2_per_mol_of_atoms": 0.95, "density_g_per_cm3": 7.32, "volume_Å3_per_atom": 27.45, "magnetic_order": "none", "formation_energy_with_spin_orbit_eV_per_atom": -0.693, "band_gap_with_spin_orbit_eV": 0.0, "states_at_fermi_level_with_spin_orbit_per_eV_per_atom": 0.41, "dimensions_of_bonding": 3, "is_polar": false, "nearest_neighbours_Å": {"Pt–Sn": 2.84, "Ca–Pt": 3.09, "Sn–Bi": 3.23}, "neighbours": {"Ca": "1 Pt at 3.09 Å, 4 Bi at 3.33 Å and 6 Sn (4 at 3.46 and 2 at 3.85 Å)", "Pt": "6 Sn at 2.84 Å and 3 Ca at 3.09 Å", "Sn": "2 Pt at 2.84 Å (100° apart), 2 Sn at 3.15 Å, 2 Bi at 3.23 Å and 6 Ca (4 at 3.46 and 2 at 3.85 Å)", "Bi": "3 Sn at 3.23 Å and 6 Ca at 3.33 Å"}, "lowest_mixture_of_other_formulas": [{"formula": "Ca11Bi10", "space_group": "I4/mmm", "share_of_atoms": 0.467, "formation_energy_eV_per_atom": -0.98, "structure_is_from": "the Materials Project"}, {"formula": "Ca2Pt3Sn5", "space_group": "Pnma", "share_of_atoms": 0.37, "formation_energy_eV_per_atom": -0.792, "structure_is_from": "the Materials Project"}, {"formula": "Sn", "share_of_atoms": 0.118}, {"formula": "CaSn2", "space_group": "R-3m", "share_of_atoms": 0.044, "formation_energy_eV_per_atom": -0.566, "structure_is_by_analogy": true}], "energy_above_that_mixture_meV_per_atom": 71}, "structure": {"cell": {"a": 8.09, "c": 4.359}, "sites": [["Ca", "3f", 0.3825, 0, 0], ["Pt", "1a", 0, 0, 0], ["Sn", "3g", 0.7754, 0, 0.5], ["Bi", "2d", "1/3", "2/3", 0.5]], "relaxed_in": "r²SCAN+rVV10", "before_relaxation": {"source": "a calculated one from the Alexandria database", "space_group": "P-62m", "cell": {"a": 8.158, "c": 4.434}, "sites": [["Ca", "3f", 0.3804, 0, 0], ["Pt", "1a", 0, 0, 0], ["Sn", "3g", 0.7741, 0, 0.5], ["Bi", "2d", "1/3", "2/3", 0.5]]}}, "notes_on_the_results": {"notes": ["The formation energy is relative to fcc Ca, fcc Pt, grey Sn and rhombohedral Bi.", "No moments survive from a start with parallel spins."], "on_the_method": {"known_error": "On compounds with a large volume per atom in our tests, it missed measured formation enthalpies by 0.06 eV per atom and volumes by 1.7% on average. Its competing phases and elements may have used any of our builds. Put on one zero, their energies agreed within 0.13 meV per atom in nine of ten, but about one magnetic run in fifty ended in another state."}}, "run_times": {"relaxation_and_ground_state": ["The learned potential PET-MAD, first guess at the structure, which DFT may not use (9 atoms): 8 s on 4 vCPUs (AMD EPYC).", "Our DFT code, r²SCAN+rVV10 single point, 4 runs (9 atoms): from 14 s (200 k-points, light settings) to 24 s (200 k-points, spin-polarised, light settings) on 4 vCPUs (AMD EPYC), summing to 79 s.", "Our DFT code, r²SCAN+rVV10 relaxation, 2 runs (9 atoms, 4 steps): 10 s (225 k-points) and 20 s (432 k-points) on 16 vCPUs.", "Our DFT code, r²SCAN+rVV10 single point with band energies (9 atoms, 225 k-points, bands at 98 k-points): 15 s on 16 vCPUs (AMD EPYC).", "Our DFT code, r²SCAN+rVV10 single point with density of states (9 atoms, 112 k-points, 896-point k-mesh for the density of states): 11 s on 16 vCPUs (AMD EPYC).", "Our DFT code, r²SCAN+rVV10+SOC single point with density of states (9 atoms, 112 k-points, 896-point k-mesh for the density of states): 28 s on 16 vCPUs (AMD EPYC).", "Together these used 28 vCPU-minutes."]}}